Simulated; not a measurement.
{"formula": "C14H8N2O4", "space_group": "Pc", "property": "spin–orbit splittings at the band edges", "method": {"name": "r²SCAN with spin–orbit coupling", "program": "dft", "known_error": "In our tests on 11 semiconductors with no atom heavier than tellurium, r²SCAN's split-off energies were typically 5% under the measured ones (in Carrier and Wei, arXiv:cond-mat/0403409), while its gaps are usually too narrow, and its spin splittings have had only one test against measurement (Sakano et al., arXiv:1205.3005)."}, "notes": ["The bands, and so the gap, were made self-consistent with spin–orbit coupling, with no atom moved.", "Coordinates of k are in the reciprocal axes of the conventional cell.", "The remaining notes are on the crystal's structure and ground state.", "In a crystal of molecules, the gap in r²SCAN+rVV10 was typically 35 to 45% narrower than by G₀W₀ in our tests."], "structure": {"cell": {"a": 12.748, "b": 6.171, "c": 7.097, "beta": 96.13}, "sites": [["C", "2a", 0, 0.0135, 0], ["C", "2a", 0.0314, 0.3607, 0.4292], ["C", "2a", 0.1079, 0.0367, 0.0406], ["C", "2a", 0.1381, 0.3218, 0.4752], ["C", "2a", 0.3801, 0.1592, 0.1885], ["C", "2a", 0.4893, 0.2265, 0.2639], ["C", "2a", 0.5027, 0.4363, 0.3374], ["C", "2a", 0.5757, 0.0883, 0.2549], ["C", "2a", 0.6021, 0.487, 0.9063], ["C", "2a", 0.6741, 0.1685, 0.321], ["C", "2a", 0.6868, 0.3755, 0.397], ["C", "2a", 0.7795, 0.0684, 0.3233], ["C", "2a", 0.7997, 0.41, 0.4598], ["C", "2a", 0.961, 0.1899, 0.4442], ["H", "2a", 0.0037, 0.5188, 0.3809], ["H", "2a", 0.1432, 0.1901, 0.0866], ["H", "2a", 0.1961, 0.4493, 0.4675], ["H", "2a", 0.2906, 0.0822, 0.5959], ["H", "2a", 0.4334, 0.462, 0.8379], ["H", "2a", 0.565, 0.0728, 0.6951], ["H", "2a", 0.6134, 0.3253, 0.9637], ["H", "2a", 0.9477, 0.149, 0.0141], ["O", "2a", 0.3086, 0.2921, 0.1673], ["O", "2a", 0.3705, 0.0478, 0.648], ["O", "2a", 0.8017, 0.1077, 0.7644], ["O", "2a", 0.8411, 0.4393, 0.0472], ["N", "2a", 0.1758, 0.127, 0.5305], ["N", "2a", 0.8521, 0.2228, 0.4054]], "relaxed_in": "r²SCAN+rVV10", "starting_structure": "a measured one from the Crystallography Open Database"}, "values": {"r²SCAN_gap_without_the_coupling_eV": 2.9, "r²SCAN_gap_with_the_coupling_eV": 2.9, "valence_top_at": "zone-boundary point k = (0.5, 0, 0)", "conduction_bottom_at": "zone-boundary point k = (0.5, 0, 0)", "valence_spin_splitting_meV": 0, "valence_spin_splitting_coefficient_α_eV_Å": "under 0.05", "conduction_spin_splitting_meV": 0, "conduction_spin_splitting_coefficient_α_eV_Å": "under 0.05"}, "ground_state": {"method": "r²SCAN+rVV10", "program": "dft", "energy_above_hull_meV_per_atom": 229, "magnetic_order": "none"}, "notes_on_the_results": {"notes": ["Without the coupling, neither edge is a threefold level that lies clear of the other bands, so no split-off energy is given.", "Spins at the valence edge: the band's two branches lie within 1 meV of each other. Near the zone-boundary point k = (0.5, 0, 0) they have no splitting that is linear in k, or one with a coefficient under 0.05 eV Å.", "Spins at the conduction edge: the band's two branches lie within 1 meV of each other. Near the zone-boundary point k = (0.5, 0, 0) they have no splitting that is linear in k, or one with a coefficient under 0.05 eV Å.", "The remaining notes are on the crystal's structure and ground state.", "Its volume ends 9% smaller than in the measured structure from which it began. The calculation leaves out thermal and zero-point expansion."]}, "run_times": {"this_property": ["r²SCAN single point, 2 runs (56 atoms): 5 s (18 k-points) and 13 s (72 k-points) on 16 vCPUs (AMD EPYC).", "r²SCAN single point with band energies, 2 runs (56 atoms, 18 k-points): 6 s (bands at 5 k-points) and 16 s (bands at 57 k-points) on 16 vCPUs (AMD EPYC).", "r²SCAN+SOC single point with band energies (56 atoms, 18 k-points, with a search for the band edges over many further k-points): 79 s on 16 vCPUs (AMD EPYC).", "Together these used 32 vCPU-minutes."]}}